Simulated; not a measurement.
{"formula": "KSn2Br5", "space_group": "I4/mcm", "property": "electronic permittivity and Born charges", "method": {"name": "HSE06 perturbation theory, with the ions held, on the structure from r²SCAN+rVV10", "program": "dft", "known_error": "In our tests of HSE06 on 19 crystals without moments, the electronic permittivity was typically 2% from the measured one, and at worst 35% too low."}, "notes": ["The indices and the reflectance, at normal incidence, hold well below the gap and above the vibrations, and the polarisability is by Clausius and Mossotti's relation. A single permittivity is a mean over directions, and the single index and the reflectance follow from the mean electronic permittivity. The principal indices are listed lowest first, and the birefringence is their spread.", "Tensors have x along a and y in the plane of a and b, and a Born tensor is that of the atom at its site's listed position, with a row for each direction of the field. An element's sites are numbered in the structure's order.", "The structure's stability wasn't tested in HSE06.", "The values leave out spin–orbit coupling.", "The remaining notes are on the crystal's structure and ground state.", "The gap of a halide in r²SCAN+rVV10 is typically 25 to 35% too narrow, by our tests."], "caution": "Some of these results are doubtful; see the notes after them.", "structure": {"cell": {"a": 8.284, "c": 14.345}, "sites": [["K", "4a", 0, 0, 0.25], ["Sn", "8h", 0.1746, 0.6746, 0], ["Br", "4c", 0, 0, 0], ["Br", "16l", 0.162, 0.662, 0.3609]], "relaxed_in": "r²SCAN+rVV10", "starting_structure": "a calculated one from the Materials Project"}, "values": {"electronic_permittivity": 4.66, "refractive_index": 2.16, "principal_refractive_indices": [1.973, 2.245, 2.245], "birefringence": 0.272, "reflectance_below_the_gap": 0.134, "electronic_polarisability_Å3_per_formula_unit": 32.3, "electronic_permittivity_tensor": [[5.04, 0, 0], [0, 5.04, 0], [0, 0, 3.89]], "born_charges_e": [{"site": "K", "mean": 1.38, "tensor": [[1.25, 0, 0], [0, 1.25, 0], [0, 0, 1.64]]}, {"site": "Sn", "mean": 3.42, "tensor": [[4.0, -0.19, 0], [-0.19, 4.0, 0], [0, 0, 2.27]]}, {"site": "Br1", "mean": -2.14, "tensor": [[-2.98, 0.33, 0], [-0.33, -2.98, 0], [0, 0, -0.48]]}, {"site": "Br2", "mean": -1.52, "tensor": [[-1.57, -0.23, -0.3], [-0.23, -1.57, -0.3], [-0.19, -0.19, -1.42]]}]}, "ground_state": {"method": "r²SCAN+rVV10", "program": "dft", "energy_above_hull_meV_per_atom": 0, "magnetic_order": "none"}, "notes_on_the_results": {"notes": ["Those differ slightly, which adds to the error of any difference between the runs, and can by itself fail a check.", "The field's k-mesh was a little too coarse. So HSE06's response is corrected by two thirds of the change that r²SCAN shows from that mesh to a converged one, since HSE06's electronic permittivity changed by about that share in our tests. Uncorrected, the mean electronic permittivity is 4.60."]}, "run_times": {"this_property": ["HSE06 single point (16 atoms, 16 k-points): 20 s on 16 vCPUs (AMD EPYC).", "HSE06 DFPT permittivity and Born charges with their ground state (16 atoms, 16 k-points): 7.6 min on 32 vCPUs (AMD EPYC).", "r²SCAN DFPT permittivity and Born charges with their ground state (16 atoms, 16 k-points): 65 s on 16 vCPUs (AMD EPYC).", "r²SCAN DFPT permittivity and Born charges with their ground state (16 atoms, 32 k-points, further k-points of its own for the field's response): 17 s on 16 vCPUs (AMD EPYC).", "Together these used 4.5 vCPU-hours."]}}